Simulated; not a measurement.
{"formula": "Ba2PoF2", "space_group": "I4/mmm", "property": "refractive index and optical absorption", "method": {"name": "r²SCAN with spin–orbit coupling, by independent particles, with the shift that would give HSE06's gap without the coupling, and without excitons, local fields or phonons", "program": "dft", "known_error": "In our tests it missed 15 measured gaps of compounds of Tl, Pb or Bi by 0.4 eV on average, mostly too low, and eight refractive indices were 4% too high."}, "notes": ["Each transition is smeared by 0.1 eV, which limits how well an onset is placed.", "The remaining notes are on the crystal's structure and ground state.", "Nearly all the compounds of Po from which the hull is built are copies of like elements' compounds, so a missing competing phase is likelier than usual.", "Without spin–orbit coupling, the gap in r²SCAN+rVV10 of a compound of Pb, Bi or Po can be far wider than the real one, as it is in PbTe and Bi₂Te₃.", "With spin–orbit coupling a gap in r²SCAN+rVV10 is usually too narrow, so it needn't be nearer the real one than the gap without."], "values": {"refractive_index_at_long_wavelengths": 2.16, "electronic_permittivity": 4.67, "refractive_index_at_589_nm": 2.35, "refractive_index_at_589_nm_by_polarisation": {"across c": 2.42, "along c": 2.19}, "birefringence_at_long_wavelengths": 0.126, "birefringence_at_589_nm": 0.226, "abbe_number": null, "onset_of_direct_absorption_at_1_per_μm_eV": 2.4, "onset_above_band_gap_eV": 0.21, "onset_of_direct_absorption_at_10_per_μm_eV": 3.27, "direct_absorption_at_589_nm_per_μm": 0, "efficiency_of_an_ideal_solar_cell_0.5_μm_thick_by_direct_absorption_percent": 13.6}, "structure": {"cell": {"a": 4.429, "c": 13.908}, "sites": [["Ba", "4e", 0, 0, 0.3539], ["Po", "2a", 0, 0, 0], ["F", "4d", 0, 0.5, 0.25]], "relaxed_in": "r²SCAN+rVV10", "starting_structure": "a guess, made by putting other elements into another crystal's structure, with its cell estimated from like compounds, by learned potentials and a fit to DFT's volumes"}, "ground_state": {"method": "r²SCAN+rVV10", "program": "dft", "energy_above_hull_meV_per_atom": 0, "magnetic_order": "none"}, "notes_on_the_results": {"notes": ["Every transition is moved up by 0.41 eV, which without the coupling would make the least direct gap 2.89 eV, as in HSE06. The coupling narrows r²SCAN's least direct gap by 0.66 eV, to 1.81 eV, which the shift makes 2.22 eV. It narrows r²SCAN's band gap by 0.65 eV, and the same change turns the 2.83 eV in HSE06 into 2.19 eV.", "Some polarisation reaches 1 per μm at 2.32 eV, and at 3.12 eV all of them do, a spread of 0.80 eV. By axis, it is first reached at 2.32 eV across c and 3.12 eV along c.", "Up to 9 eV, the mean ε₂, smoothed by 0.1 eV, has peaks of 6.4 at 4.2 eV, 7.5 at 5.1 eV and 3.0 at 7.7 eV.", "The mean index rises by 0.1768 from 656 to 486 nm, for an Abbe number of 7.6, which doesn't count, since the crystal absorbs at or near those wavelengths.", "Sunlight (AM1.5G) offers 10.8 mA/cm² above the band gap of 2.19 eV, of which a film 500 nm thick on a mirror, with no reflection at its front, absorbs 7.8. With only the radiative loss of a perfect absorber with that gap, a film's efficiency would be 13.6%.", "Without the coupling, by the same functional and shift, absorption would reach 1 per μm at 2.92 eV, which is 0.09 eV above its band gap of 2.83 eV; the spread between polarisations would be 1.16 eV; the index at 589 nm would be 2.30; the Abbe number would be 10.5; a film's efficiency would be 5.3%."]}, "run_times": {"this_property": ["r²SCAN single point, 2 runs (5 atoms): 6 s (75 k-points) and 12 s (288 k-points) on 4 vCPUs (Intel Xeon).", "r²SCAN single point with band energies, 2 runs (5 atoms, 75 k-points): 6 s (bands at 10 k-points) and 9 s (bands at 55 k-points) on 4 vCPUs (Intel Xeon).", "HSE06 single point with band energies (5 atoms, 75 k-points, bands at 3 k-points): 20 s on 16 vCPUs (Intel Xeon).", "r²SCAN+SOC single point with band energies (5 atoms, 75 k-points, with a search for the band edges over many further k-points): 32 s on 16 vCPUs (Intel Xeon).", "r²SCAN+SOC single point with independent-particle optics (5 atoms, 147 k-points, 18,375-point k-mesh for the optics, 72 empty bands): 27 min on 16 vCPUs (Intel Xeon).", "r²SCAN single point with independent-particle optics (5 atoms, 147 k-points, 18,375-point k-mesh for the optics, 36 empty bands): 3.1 min on 16 vCPUs (Intel Xeon).", "r²SCAN single point with independent-particle optics (5 atoms, 147 k-points, 36 empty bands, k·p interpolation between the k-points): 3.2 min on 4 vCPUs (Intel Xeon).", "Together these used 8.6 vCPU-hours."]}}